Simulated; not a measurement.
{"formula": "C22H8F14N2O4", "space_group": "P-1", "property": "effective masses", "method": {"name": "r²SCAN+rVV10 without spin–orbit coupling or phonons, as the bare bands' conductivity masses, averaged over each edge's carriers at 300 K", "program": "The DFT code and BoltzTraP2 26.3.1"}, "notes": ["A carrier's mass is the harmonic mean over directions.", "The distance to the next band is the least at one k-point, among the states within 0.1 eV of the edge.", "A density-of-states mass gives the effective density of states at 300 K, and can lie under the conductivity mass where a band isn't parabolic.", "Values are capped at 50 mₑ. A heavier mass is only rough, and the interpolation's noise can make it far too light.", "Coordinates of k are in the reciprocal axes of the conventional cell.", "The remaining notes are on the crystal's structure and ground state.", "In a crystal of molecules, the gap in r²SCAN+rVV10 was typically 35 to 45% narrower than by G₀W₀ in our tests."], "caution": "The crystal's structure or ground state is in some doubt; see the notes after the results.", "values": {"electron_mass_mₑ": 3.7, "electron_masses_by_direction_mₑ": {"at 3° from a": 1.5, "along b": 7.1, "normal to the ab plane": "over 50"}, "electron_density_of_states_mass_mₑ": 4.7, "effective_density_of_conduction_states_at_300_K_per_cm3": 2.6e+20, "conduction_bottom_at": "Γ", "distance_to_the_next_conduction_band_eV": 1.59, "hole_mass_mₑ": 17, "hole_masses_by_direction_mₑ": {"along a": 6.0, "at 4° from b": "over 50", "normal to the ab plane": "over 50"}, "hole_density_of_states_mass_mₑ": 11, "effective_density_of_valence_states_at_300_K_per_cm3": 9.4e+20, "valence_top_at": "zone-boundary point k = (0.5, 0, 0)", "distance_to_the_next_valence_band_eV": 0.06}, "structure": {"cell": {"a": 4.846, "b": 10.01, "c": 11.285, "alpha": 67.96, "beta": 81.28, "gamma": 92.61}, "sites": [["C", "2i", -0.0098, 0.4265, 0.3078], ["C", "2i", 0.0863, 0.6757, 0.1192], ["C", "2i", 0.1105, 0.1876, 0.3212], ["C", "2i", 0.2084, 0.5381, 0.2006], ["C", "2i", 0.2538, 0.2914, 0.475], ["C", "2i", 0.3002, 0.7985, 0.0148], ["C", "2i", 0.2764, 0.0659, 0.374], ["C", "2i", 0.2896, 0.9598, 0.3233], ["C", "2i", 0.4118, 0.1661, 0.5277], ["C", "2i", 0.4215, 0.059, 0.4749], ["C", "2i", 0.4461, 0.8436, 0.3723], ["H", "2i", 0.0913, 0.5292, 0.621], ["H", "2i", 0.1762, 0.603, 0.7356], ["H", "2i", 0.1769, 0.9684, 0.2452], ["H", "2i", 0.4563, 0.7594, 0.334], ["O", "2i", 0.0343, 0.8057, 0.7593], ["O", "2i", 0.2338, 0.3855, 0.5182], ["N", "2i", 0.1265, 0.2977, 0.3694], ["F", "2i", 0.0445, 0.2668, 0.7993], ["F", "2i", 0.1023, 0.3632, 0.9413], ["F", "2i", 0.1613, 0.9077, 0.9525], ["F", "2i", 0.3327, 0.4794, 0.1187], ["F", "2i", 0.4156, 0.5789, 0.2536], ["F", "2i", 0.4428, 0.753, 0.9298], ["F", "2i", 0.4821, 0.848, 0.0711]], "relaxed_in": "r²SCAN+rVV10", "starting_structure": "a measured one from the Crystallography Open Database"}, "ground_state": {"method": "r²SCAN+rVV10", "program": "dft", "energy_above_hull_meV_per_atom": 204, "magnetic_order": "none"}, "notes_on_the_results": {"notes": ["Electrons, whose edge lies at Γ: 1.48 mₑ at 3° from a, 7.09 along b and 29000 normal to the ab plane, with a harmonic mean of 3.68. Their density-of-states mass, with all bands and valleys, is 4.72 mₑ. At the edge's own wavevector, the next band lies 1.65 eV higher. Among the states within 0.1 eV of the edge, that vertical distance falls to about 1.59 eV.", "Holes, whose edge lies at the zone-boundary point k = (0.5, 0, 0): 6.04 mₑ along a, 80 at 4° from b and 12000 normal to the ab plane, with a harmonic mean of 16.8. Their density-of-states mass, with all bands and valleys, is 11.2 mₑ. At the edge's own wavevector, the next band lies 0.15 eV lower. Among the states within 0.1 eV of the edge, that vertical distance falls to about 0.06 eV.", "The remaining notes are on the crystal's structure and ground state.", "Its volume ends 9% smaller and its cell's a ends 7% shorter than in the measured structure from which it began. The calculation leaves out thermal and zero-point expansion."], "on_the_method": {"known_error": "We have no test on crystals of molecules or on bands as narrow as its electrons' and holes', whose masses depend strongly on the functional, and whose real carriers often hop as small polarons."}}, "run_times": {"this_property": ["r²SCAN+rVV10 single point with band energies, 6 runs (50 atoms, 20 k-points): from 6 s (bands at 1 k-point) to 1.7 min (bands at 300 k-points) on 16 vCPUs, summing to 3.7 min.", "BoltzTraP2, band interpolation and Boltzmann transport (50 atoms, 4 bands, 395 irreducible k-points): 5 s on 4 vCPUs (AMD EPYC).", "Together these used 60 vCPU-minutes."]}}